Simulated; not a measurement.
{"material": "amorphous As₂₇S₃₉Se₃₄", "family": "selector and phase-change alloys", "design": {"base": "Se", "second": "As", "second_percent": 27, "third": "S", "third_percent": 39, "fourth": null, "fourth_percent": 0}, "nominal_atomic_percent": {"As": 27.0, "S": 39.0, "Se": 34.0}, "method": "One cell of this glass, which learned potentials quenched from the melt and DFT then relaxed. One cell's values scatter about the glass's. The melts were cooled under a load, which was chosen to bring six trial glasses near their measured densities. So fast a quench leaves more disorder than a real glass has, and the composition may really crystallise or unmix. VASP then calculated the cells in r²SCAN+rVV10 at one k-point, without spin. A cell counts as relaxed if no force is over 0.15 eV/Å. A learned potential proposes how the ions follow a strain or a field, and directions in which it slides are pinned. That can leave one cell's modulus a fifth too high. The moduli are Voigt's averages, an upper bound. Neighbours are counted within 0.4 Å of the sum of their covalent radii but not across four-membered rings, and their means are over the atoms. The mean bond length averages each kind of bond's median. The formation energy is from the elements' crystals and molecules, whose runs had their own cutoff and k-meshes, with no correction. The electrons' responses are plain r²SCAN's. The spectrum is of independent electrons on a finer mesh, with the empty bands raised by HSE06's shift. Tauc's line is fitted where α is 100,000 to 400,000 per cm. The index is at 1550 nm, from that spectrum alone. The index leaves out the defects' absorption, below the Tauc gap or under 0.25 eV in r²SCAN. A nearly gapless cell's index can be a fifth from the others'.", "check_against_measurements": {"summary": "Against measurements on chalcogenide films and glasses, this method's mean error, and its root-mean-square error in a change, were: density 3% low and 4% (32 cases, and 1 with no value); Young's modulus 14% low and 20% (32 cases); index 7% high and 11% (18 cases); dielectric constant κ 4% high and 24% (8 cases, and 2 with no value); Tauc gap 22% low and 29% (27 cases). Over amorphous materials of all sorts, they were 1% high and 2% for 50 bond lengths, and 1% high and 13% for 53 coordination numbers. Between like materials the Tauc gap did no better than predicting no change. There were too few cases to judge dielectric constant κ. No formation energy or thermal conductivity was compared.", "properties": {"density": {"bar": "met", "least_change_taken_as_resolved": "10%"}, "Young's modulus": {"bar": "missed, with an error in a change of 20%, against a bar of 13% and 44% for predicting no change", "least_change_taken_as_resolved": "22%"}, "refractive index": {"bar": "missed, with an error in a change of 11%, against a bar of 3.5% and 22% for predicting no change", "least_change_taken_as_resolved": "13%"}, "mean bond length": {"bar": "missed, with an error in a change of 2.7% among films, against a bar of 2% and 22% for predicting no change", "least_change_taken_as_resolved": "4%"}, "mean coordination number": {"bar": "missed, with an error in a change of 13% (15% among films), against a bar of 10% and 69% for predicting no change", "least_change_taken_as_resolved": "17%"}}, "failed": {"Tauc gap, between like materials": "an error in a change of 29%, against a bar of 9% and 24% for predicting no change"}}, "atoms_in_the_cell": {"As": 28, "S": 40, "Se": 35}, "density_g_per_cm3": 3.531, "youngs_modulus_gpa": 14.537, "mean_coordination": 2.272, "mean_bond_length_angstrom": 2.304, "formation_energy_ev_per_atom": -0.001, "bulk_modulus_gpa": 11.787, "shear_modulus_gpa": 5.615, "failures": [], "structure_from_the_learned_potential": {"cubic_cell_side_angstrom": 14.201, "positions_angstrom": {"As": [[3.704, 1.323, 11.296], [11.221, 13.24, 1.323], [13.906, 4.193, 1.682], [2.979, 0.883, 6.775], [12.727, 2.379, 4.979], [1.739, 10.359, 8.0], [5.892, 3.967, 11.629], [7.813, 7.355, 7.796], [11.886, 7.238, 5.064], [8.699, 5.528, 13.313], [0.82, 7.131, 3.634], [6.889, 1.897, 3.228], [1.888, 9.897, 2.708], [13.728, 1.112, 9.396], [4.465, 8.767, 0.744], [7.995, 0.8, 0.498], [2.714, 2.576, 2.863], [7.185, 10.743, 1.16], [4.329, 13.766, 3.942], [13.327, 10.421, 10.134], [11.323, 3.038, 11.441], [5.827, 11.147, 8.701], [11.854, 6.024, 13.101], [9.587, 12.511, 7.02], [3.591, 5.617, 4.772], [9.847, 3.912, 3.69], [13.888, 13.238, 6.952], [1.144, 13.145, 11.476]], "S": [[11.223, 9.397, 4.766], [11.18, 0.735, 5.175], [7.152, 7.081, 9.984], [8.048, 3.606, 12.221], [5.592, 5.726, 13.113], [7.768, 13.853, 7.246], [5.595, 6.558, 5.25], [7.788, 8.894, 14.175], [12.57, 1.165, 11.328], [9.185, 0.572, 10.048], [2.861, 7.322, 12.263], [8.648, 1.255, 8.187], [7.905, 14.121, 2.581], [11.301, 4.058, 5.43], [4.897, 2.375, 12.928], [2.833, 4.25, 10.045], [3.427, 4.421, 6.729], [5.203, 7.529, 9.46], [10.083, 6.355, 11.715], [11.542, 9.067, 10.415], [3.622, 5.809, 13.516], [13.008, 4.448, 11.974], [8.471, 12.145, 13.954], [7.536, 0.591, 11.248], [1.132, 6.493, 11.628], [14.05, 7.702, 5.59], [1.503, 5.725, 9.736], [12.329, 13.743, 8.507], [4.457, 11.595, 6.936], [9.52, 5.876, 7.487], [8.993, 6.043, 4.144], [2.862, 14.04, 12.73], [11.052, 3.46, 9.251], [0.698, 8.946, 9.39], [7.662, 2.94, 1.381], [4.979, 12.747, 10.063], [0.363, 4.905, 3.739], [10.402, 11.538, 14.174], [13.722, 9.989, 2.388], [2.189, 8.839, 0.762]], "Se": [[8.317, 11.358, 5.255], [0.484, 13.509, 2.2], [4.675, 9.552, 10.155], [4.492, 4.236, 3.018], [1.771, 3.024, 6.393], [8.292, 2.7, 5.025], [10.54, 4.554, 0.322], [10.398, 0.933, 0.113], [1.953, 12.996, 9.283], [9.155, 11.332, 9.069], [6.438, 5.479, 7.027], [11.518, 6.837, 7.506], [13.895, 10.88, 6.696], [12.714, 2.274, 2.544], [1.706, 10.986, 12.431], [2.128, 13.762, 4.956], [4.046, 0.854, 1.888], [4.785, 9.196, 3.006], [7.872, 6.604, 2.394], [13.072, 3.248, 8.43], [13.718, 10.193, 12.511], [2.726, 8.406, 6.776], [4.721, 9.553, 6.149], [5.191, 11.043, 14.098], [13.296, 7.845, 2.078], [10.402, 9.368, 8.534], [9.383, 8.072, 1.213], [1.683, 3.184, 0.772], [4.983, 1.308, 5.543], [1.701, 2.71, 11.244], [12.457, 13.177, 4.932], [13.354, 13.497, 0.23], [9.1, 9.198, 5.472], [2.35, 12.155, 1.828], [6.688, 12.759, 11.49]]}}, "structure_relaxed_by_dft": {"cubic_cell_side_angstrom": 14.243, "positions_angstrom": {"As": [[3.843, 1.513, 11.876], [11.2, 13.427, 1.152], [13.958, 4.254, 1.51], [2.638, 1.108, 6.784], [12.815, 2.31, 4.776], [1.511, 10.447, 7.835], [5.951, 4.023, 12.183], [7.808, 6.892, 7.802], [11.877, 7.295, 4.913], [8.899, 5.612, 13.388], [0.772, 7.21, 3.573], [7.056, 1.639, 3.457], [1.584, 10.12, 2.763], [13.861, 0.915, 9.356], [4.434, 8.987, 0.926], [7.946, 0.826, 0.53], [2.677, 2.677, 2.874], [7.396, 10.874, 1.272], [4.249, 13.932, 4.105], [13.318, 10.37, 9.974], [11.488, 2.95, 11.387], [6.296, 9.924, 8.045], [12.093, 6.028, 12.899], [9.221, 12.282, 7.202], [3.597, 5.778, 4.733], [9.921, 3.962, 3.769], [13.725, 13.254, 6.747], [1.529, 13.28, 11.507]], "S": [[11.093, 9.408, 4.697], [11.151, 0.77, 5.044], [7.322, 6.471, 10.018], [8.133, 3.563, 12.703], [5.755, 5.893, 13.535], [7.666, 13.926, 7.192], [5.644, 6.591, 5.273], [7.751, 8.943, 0.077], [12.751, 1.057, 11.313], [8.919, 0.526, 10.137], [3.025, 7.414, 12.441], [8.759, 1.123, 8.181], [8.117, 14.022, 2.531], [11.513, 4.036, 5.42], [4.823, 2.642, 13.6], [3.021, 4.073, 9.953], [3.326, 4.59, 6.712], [5.407, 7.131, 9.826], [10.228, 6.168, 11.613], [11.511, 9.032, 10.424], [3.756, 6.02, 13.821], [13.209, 4.35, 11.887], [8.468, 12.13, 13.87], [7.116, 1.002, 11.008], [1.439, 6.471, 11.599], [14.031, 7.704, 5.56], [1.885, 5.749, 9.723], [12.309, 13.754, 8.432], [5.0, 11.644, 7.389], [9.616, 5.57, 7.483], [9.012, 6.048, 4.243], [2.76, 0.01, 13.166], [11.271, 3.234, 9.171], [0.498, 8.842, 9.079], [7.561, 2.851, 1.645], [4.929, 12.486, 10.303], [0.301, 4.972, 3.591], [10.428, 11.649, 14.108], [13.554, 10.081, 2.281], [2.165, 9.173, 0.808]], "Se": [[8.197, 11.289, 5.233], [0.321, 13.899, 2.132], [5.391, 9.306, 10.23], [4.495, 4.258, 3.089], [1.59, 3.316, 6.29], [8.438, 2.677, 5.128], [10.827, 4.818, 0.354], [10.29, 0.978, 14.103], [3.116, 13.608, 9.683], [8.303, 10.998, 9.067], [6.36, 5.203, 6.919], [11.403, 6.901, 7.5], [13.816, 10.879, 6.439], [12.602, 2.4, 2.365], [1.959, 10.948, 11.922], [1.995, 13.894, 4.96], [4.088, 0.922, 2.025], [4.838, 8.812, 3.195], [7.991, 6.479, 2.376], [13.335, 3.107, 8.446], [13.993, 10.319, 12.316], [2.858, 8.831, 6.661], [4.322, 10.396, 5.621], [5.197, 11.396, 0.483], [13.162, 7.893, 2.115], [10.323, 9.009, 8.577], [9.387, 8.113, 1.231], [1.722, 3.263, 0.714], [4.765, 1.432, 5.741], [1.815, 2.756, 11.318], [12.249, 13.136, 4.841], [13.362, 13.67, 0.107], [8.943, 9.099, 5.306], [2.086, 12.376, 1.909], [6.111, 13.475, 11.873]]}}, "run_times": ["melt and quench on a learned NEP in LAMMPS, and an anneal on PET-MAD-S 1.6, 6 runs (97 to 103 atoms): 882 to 1,079 s each on 4 vCPUs (AMD EPYC).", "r²SCAN+rVV10 relaxation in VASP, 6 runs (97 to 103 atoms): 486 to 2,008 s each on 16 vCPUs (AMD EPYC, Intel Xeon).", "r²SCAN response to a field in VASP, with no result: 495 s on 16 vCPUs (AMD EPYC).", "r²SCAN+rVV10 elastic constants in VASP, 6 runs (97 to 103 atoms): 1,109 to 1,538 s each on 16 vCPUs (AMD EPYC, Intel Xeon).", "HSE06 levels in VASP, 4 runs (97 to 103 atoms): 148 to 1,057 s each on 16 vCPUs (AMD EPYC).", "r²SCAN optical spectrum in VASP, 4 runs (97 to 103 atoms): 486 to 995 s each on 16 vCPUs (AMD EPYC, Intel Xeon).", "r²SCAN response to a field in VASP, 3 runs (97 to 103 atoms): 2,986 to 4,853 s each on 16 vCPUs (AMD EPYC).", "r²SCAN+rVV10 force constants in VASP, 3 runs (97 to 103 atoms): 519 to 806 s each on 16 vCPUs (AMD EPYC, Intel Xeon)."]}